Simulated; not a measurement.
{"formula": "Hf4Fe2Sn5", "space_group": "P2/m", "property": "relaxed structure and formation energy", "method": {"name": "r²SCAN", "program": "dft", "known_error": "On magnetic metals in our tests, it missed measured formation enthalpies by 0.08 eV per atom and volumes by 2% on average. Its competing phases and elements may have used any of our builds. Put on one zero, their energies agreed within 0.13 meV per atom in nine of ten, but about one magnetic run in fifty ended in another state."}, "notes": ["A learned potential took the relaxation's first steps, and DFT finished it. No distortion of lower symmetry was looked for, except any that an order of spins or orbitals brings, so the crystal may be unstable against one.", "The values with spin–orbit coupling rest on a further run, with no atom moved and the spins started along c. All the others leave it out.", "The hull is built from a list of measured and predicted phases of these elements, in the same method. Most of those were relaxed by a learned potential and then loosely by DFT, which in a few left the potential's cell as it was.", "In our tests the cohesive energies of 22 transition metals missed by 0.4 eV per atom on average, and a compound carries its elements' errors in proportion.", "The states at the Fermi level are averaged over about 0.1 eV.", "A label such as Hf1 counts that element's sites, in the structure's order.", "Our list of phases has no other structure of this formula, so none was compared.", "r²SCAN puts the magnetic metals Cr, Fe and Co too low in energy beside many of their compounds, so one that has been made can seem unstable, most of all where that element is among its competing phases. In our tests, the formation energies of CoSb, Co₂P, Zr₂Co, HfCo₂, FeGe, FeSi and Cr₃Si lay about 0.1 to 0.2 eV per atom above measured ones, but those of Pt's alloys with Cr or Fe (CrPt₃, FePt, FePt₃ and Fe₃Pt) lay about as far below. r²SCAN puts grey tin, the reference for Sn, about 0.1 eV per atom too far below white tin, the metal (against the real difference in Mehl et al., arXiv:2010.07168). So a metal's formation energy can be about 0.1 eV too high for each Sn atom, as our fit to measured intermetallics also finds, with a wide scatter. That changes its energy above the hull only where elemental Sn is a competing phase.", "r²SCAN can give a metal moments that are too large, or that the real one lacks, and can choose the wrong order."], "caution": "Some of these results are doubtful; see the notes after them.", "values": {"formation_energy_eV_per_atom": -0.185, "energy_above_hull_meV_per_atom": 103, "cohesive_energy_eV_per_atom": 4.83, "band_gap_eV": 0.0, "states_at_fermi_level_per_eV_per_atom": 0.4, "unenhanced_sommerfeld_coefficient_mJ_per_K2_per_mol_of_atoms": 0.95, "density_g_per_cm3": 10.55, "volume_Å3_per_atom": 20.3, "magnetic_order": "antiferromagnetic", "kind_of_order_is_decided_in_this_method": true, "net_moment_μB_per_formula_unit": 0.0, "formation_energy_with_spin_orbit_eV_per_atom": -0.185, "band_gap_with_spin_orbit_eV": 0.0, "states_at_fermi_level_with_spin_orbit_per_eV_per_atom": 0.41, "dimensions_of_bonding": 3, "is_polar": false, "nearest_neighbours_Å": {"Hf–Fe": 2.65, "Fe–Sn": 2.66, "Sn–Sn": 3.02}, "neighbours": {"Hf1": "2 Fe at 2.65 Å (77° apart), 8 Sn at 3.02 to 3.20 Å and 2 Hf at 3.28 Å", "Hf2": "4 Fe (2 at 2.67 and 2 at 2.73 Å), 6 Sn (2 at 3.15, 2 at 3.19 and 2 at 3.21 Å) and 3 Hf (1 at 3.27 and 2 at 3.28 Å)", "Fe": "6 Hf (2 at 2.65, 2 at 2.67 and 2 at 2.73 Å), 2 Sn at 2.66 and 2.76 Å and 1 Fe at 2.76 Å", "Sn1": "6 Sn (2 at 3.02, 2 at 3.09 and 2 at 3.28 Å) and 4 Hf at 3.06 Å", "Sn2": "1 Fe at 2.76 Å, 6 Hf (2 at 3.09, 2 at 3.19 and 2 at 3.21 Å) and 5 Sn at 3.09 to 3.40 Å", "Sn3": "1 Fe at 2.66 Å, 5 Sn at 3.02 to 3.40 Å and 6 Hf (2 at 3.02, 2 at 3.15 and 2 at 3.20 Å)"}, "lowest_mixture_of_other_formulas": [{"formula": "HfSn2", "space_group": "P6_222", "share_of_atoms": 0.489, "formation_energy_eV_per_atom": -0.264, "structure_is_from": "the Materials Project"}, {"formula": "Hf3Fe8Sn", "space_group": "R3m", "share_of_atoms": 0.273, "formation_energy_eV_per_atom": -0.201, "structure_is_from": "Alexandria"}, {"formula": "Hf5Sn4", "space_group": "P6_3/mcm", "share_of_atoms": 0.239, "formation_energy_eV_per_atom": -0.436, "structure_is_from": "the Materials Project"}], "energy_above_that_mixture_meV_per_atom": 103}, "structure": {"cell": {"a": 7.421, "b": 3.284, "c": 9.171, "beta": 92.77}, "sites": [["Hf", "2m", 0.3028, 0, 0.1504], ["Hf", "2m", 0.2983, 0, 0.5641], ["Fe", "2n", 0.4187, 0.5, 0.3617], ["Sn", "1b", 0, 0.5, 0], ["Sn", "2n", 0.0465, 0.5, 0.3368], ["Sn", "2n", 0.3569, 0.5, 0.8563]], "relaxed_in": "r²SCAN", "before_relaxation": {"source": "a calculated one from the Alexandria database", "space_group": "P2/m", "cell": {"a": 7.499, "b": 3.255, "c": 9.245, "beta": 93.02}, "sites": [["Hf", "2m", 0.2999, 0, 0.1582], ["Hf", "2m", 0.3021, 0, 0.5633], ["Fe", "2n", 0.4161, 0.5, 0.3627], ["Sn", "1b", 0, 0.5, 0], ["Sn", "2n", 0.0411, 0.5, 0.3378], ["Sn", "2n", 0.3574, 0.5, 0.8579]]}}, "notes_on_the_results": {"notes": ["The formation energy is relative to hcp Hf, ferromagnetic bcc Fe and grey Sn.", "Against the structure on which the magnetic orders were first compared, the lowest one's relaxation strains the crystal by up to 1.0% and shifts atoms by up to 0.05 Å."]}, "run_times": {"relaxation_and_ground_state": ["The learned potential PET-OMat, first guess at the structure, which DFT may not use (11 atoms): 14 s on 4 vCPUs (AMD EPYC).", "r²SCAN single point, 2 runs (11 atoms): 23 s (192 k-points, light settings) and 26 s (48 k-points, spin-polarised) on 4 vCPUs.", "r²SCAN single point, 32 runs (spin-polarised): from 11 s (11 atoms, 180 k-points, light settings) to 69 s (22 atoms, 216 k-points) on 16 vCPUs (AMD EPYC), summing to 16 min.", "r²SCAN relaxation, 5 runs (spin-polarised, 6 steps): from 38 s (11 atoms, 168 k-points) to 1.9 min (22 atoms, 96 k-points) on 16 vCPUs (AMD EPYC), summing to 5.5 min.", "r²SCAN single point with band energies (11 atoms, 432 k-points, bands at 289 k-points, spin-polarised): 1.9 min on 16 vCPUs (AMD EPYC).", "r²SCAN single point with density of states (11 atoms, 108 k-points, 864-point k-mesh for the density of states, spin-polarised): 80 s on 16 vCPUs (AMD EPYC).", "r²SCAN+SOC single point with density of states (11 atoms, 108 k-points, 864-point k-mesh for the density of states): 3.6 min on 16 vCPUs (AMD EPYC).", "Together these used 7.5 vCPU-hours."]}}